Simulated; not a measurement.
{"series": "Ions by the loss of cod from PtMeₙ(cod), in the gas", "what_changes": "the number of Me ligands, n", "about": "These values are gathered from the members' own records, and the series may have further members that aren't given here. A pair of members is compared in the methods that have both. The methods disagree on it if two put it in opposite orders, each by more than any stated margin, and it's otherwise too close to tell if one is within that margin. Signs are counted likewise. A percentage is null where the mean size is within the margin. Agreement between methods doesn't show that they're right.", "quantities": [{"quantity": "the threshold at 0 K of dissociative ionisation, in eV", "methods_and_checks": ["A threshold is the least energy that an electron has to bring for the parts at rest, with no barrier or resonance calculated, and a negative one means that the step gives out energy. Single points in PySCF, in a triple-zeta basis with diffuse functions (quadruple zeta for CCSD(T)), on ωB97X-D3(BJ) structures, with a shared spin–orbit shift and, unless the value is vertical, zero-point energy. A member may never have been made. Each ion has the lowest form that any start reached. Other isomers weren't searched for, and may lie lower. The check that follows covers only the members that are marked as within it. On 16 measured thresholds of dissociative ionisation (of halomethanes, three hydrides and three carbonyls), ωB97M-V is off by a mean of 0.25 eV (2.1%), which passes the limit of 3% that was set beforehand, as do its trends."], "members": [{"member": "e⁻ + Pt(cod) → Pt⁺ + cod + 2 e⁻", "note": "ωB97M-V lies 0.61 eV outside the other functionals' range for this value, so the main value is unsure. In smaller compounds of transition metals where it did so, CCSD(T) usually lay towards the others. The spin–orbit shift, which is only rough for a transition metal's ions, is 0.35 eV for this value.", "ωB97M-V": 10.9, "PBE0-D3(BJ)": 11.51, "r²SCAN-D4": 11.99, "B2GP-PLYP-D3(BJ)": 11.66}, {"member": "e⁻ + PtMe(cod) → PtMe⁺ + cod + 2 e⁻", "note": "ωB97M-V lies 0.33 eV outside the other functionals' range for this value, so the main value is unsure. In smaller compounds of transition metals where it did so, CCSD(T) usually lay towards the others. In ωB97M-V, PtMe⁺ is a mixture of spins (⟨S²⟩ is 0.34, against 0.00 for a pure singlet), and no energy is corrected for that. Its own record has more doubts."}, {"member": "e⁻ + PtMe2(cod) → PtMe2⁺ + cod + 2 e⁻", "ωB97M-V": 10.84, "PBE0-D3(BJ)": 10.89, "r²SCAN-D4": 10.98, "B2GP-PLYP-D3(BJ)": 11.11}]}, {"quantity": "the threshold at 0 K of dissociative attachment, with the electron on what remains, in eV", "methods_and_checks": ["A threshold is the least energy that an electron has to bring for the parts at rest, with no barrier or resonance calculated, and a negative one means that the step gives out energy. Single points in PySCF, in a triple-zeta basis with diffuse functions (quadruple zeta for CCSD(T)), on ωB97X-D3(BJ) structures, with a shared spin–orbit shift and, unless the value is vertical, zero-point energy. A member may never have been made. Each ion has the lowest form that any start reached. Other isomers weren't searched for, and may lie lower. Thresholds of attachment aren't checked against measurements."], "members": [{"member": "e⁻ + Pt(cod) → Pt⁻ + cod", "ωB97M-V": 0.49, "PBE0-D3(BJ)": 0.62, "r²SCAN-D4": 0.73, "B2GP-PLYP-D3(BJ)": 0.77}, {"member": "e⁻ + PtMe(cod) → PtMe⁻ + cod", "ωB97M-V": 0.82, "PBE0-D3(BJ)": 0.87, "r²SCAN-D4": 0.96, "B2GP-PLYP-D3(BJ)": 0.8}, {"member": "e⁻ + PtMe2(cod) → PtMe2⁻ + cod", "ωB97M-V": 1.59, "PBE0-D3(BJ)": 1.72, "r²SCAN-D4": 1.77, "B2GP-PLYP-D3(BJ)": 1.91}], "agreement": {"margin": 0.05, "all methods": {"on_each_member's_sign": {"agree": 3, "disagree": 0}, "on_each_pair's_order": {"agree": 2, "disagree": 0, "too_close_to_tell": 1}}, "PBE0-D3(BJ) against ωB97M-V": {"on_each_member's_sign": {"agree": 3, "disagree": 0}, "on_each_pair's_order": {"agree": 3, "disagree": 0}, "mean_difference": 0.103, "mean_absolute_difference_as_percent_of_the_mean_size": 10.7, "mean_absolute_difference_in_changes_between_members_as_percent_of_their_mean_size": 7.3}, "r²SCAN-D4 against ωB97M-V": {"on_each_member's_sign": {"agree": 3, "disagree": 0}, "on_each_pair's_order": {"agree": 3, "disagree": 0}, "mean_difference": 0.187, "mean_absolute_difference_as_percent_of_the_mean_size": 19.3, "mean_absolute_difference_in_changes_between_members_as_percent_of_their_mean_size": 9.1}, "B2GP-PLYP-D3(BJ) against ωB97M-V": {"on_each_member's_sign": {"agree": 3, "disagree": 0}, "on_each_pair's_order": {"agree": 2, "disagree": 0, "too_close_to_tell": 1}, "mean_difference": 0.193, "mean_absolute_difference_as_percent_of_the_mean_size": 21.4, "mean_absolute_difference_in_changes_between_members_as_percent_of_their_mean_size": 30.9}}}]}